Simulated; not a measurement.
{"formula": "CaPt4Al6", "space_group": "P-6m2", "property": "electric field gradients and quadrupole couplings", "method": {"name": "r²SCAN", "program": "dft", "known_error": "These runs use's own PAW data, which differ from the ground state's."}, "notes": ["The gradients are for atoms at rest. Vzz is the tensor's principal value of largest size. A coupling is the size of eQVzz/h, for the isotope's tabulated quadrupole moment Q (Stone, IAEA, INDC(NDS)-0833, 2021). A site's number counts its element's sites in the structure's order.", "Spin–orbit coupling is left out, which can move the gradients at and beside Pt. In our tests it moved some heavy elements' by next to nothing, and Bi's in Bi₂Se₃ by over half."], "caution": "Some of these results are doubtful; see the notes after them.", "values": {"sites": {"Ca": {"Vzz_1e21_V_per_m2": -1.69, "asymmetry": 0.0, "isotope": "43Ca", "quadrupole_coupling_size_MHz": 1.66, "highest_NQR_line_MHz": 0.356}, "Pt1": {"Vzz_1e21_V_per_m2": -20.0, "asymmetry": 0.0, "Vzz_axis": "along c"}, "Pt2": {"Vzz_1e21_V_per_m2": 8.58, "asymmetry": 0.55, "Vzz_axis": "along c"}, "Al1": {"Vzz_1e21_V_per_m2": 1.15, "asymmetry": 0.88, "isotope": "27Al", "quadrupole_coupling_size_MHz": 4.09, "highest_NQR_line_MHz": 1.1}, "Al2": {"Vzz_1e21_V_per_m2": 0.89, "asymmetry": 0.35, "isotope": "27Al", "quadrupole_coupling_size_MHz": 3.15, "highest_NQR_line_MHz": 0.924}}}, "structure": {"cell": {"a": 7.273, "c": 4.016}, "sites": [["Ca", "1a", 0, 0, 0], ["Pt", "1c", "1/3", "2/3", 0], ["Pt", "3k", 0.7984, 0.2016, 0.5], ["Al", "3j", 0.5335, 0.4665, 0], ["Al", "3k", 0.1992, 0.8008, 0.5]], "relaxed_in": "r²SCAN", "starting_structure": "a guess, made by putting other elements into another crystal's structure, and relaxing or resizing it with learned potentials"}, "ground_state": {"method": "r²SCAN", "program": "dft", "energy_above_hull_meV_per_atom": 28, "magnetic_order": "none"}, "notes_on_the_results": {"notes": ["At Pt1, a coarser mesh of k-points changes the gradient by 5%.", "At Pt2, a coarser mesh of k-points changes the gradient by 5%.", "By Löwdin's projections in the DFT code, Pt1's d orbitals hold 9.03 electrons, and dxy + dx²−y² − (dxz + dyz)/2 − dz² is 0.00, with z along the axis of Vzz; Pt2's d orbitals hold 9.07 electrons, and dxy + dx²−y² − (dxz + dyz)/2 − dz² is −0.02, with z along the axis of Vzz. These counts move charge from anions to cations, so they compare only between sites with like neighbours, and to about 0.03 electron. A positive imbalance makes Vzz more positive, but uneven p orbitals, which aren't counted, often outweigh it.", "The gradient at Pt1 and Pt2 is what is left of large parts that cancel.", "At Ca, Al1 and Al2, a coarser mesh of k-points may change the gradient by up to a quarter, or by 0.04 × 10²¹ V/m² where it is small.", "We haven't compared a gradient at Pt1 and Pt2 with measurement, so the known error doesn't cover it.", "Where the asymmetry is near 1, Vzz's sign and axis say little."]}, "run_times": {"this_property": ["r²SCAN single point with electric field gradients (11 atoms, 1,296 k-points): 4.1 min on 4 vCPUs (Intel Xeon).", "r²SCAN single point with electric field gradients on a coarser k-mesh as a check (11 atoms, 588 k-points): 23 s on 4 vCPUs (Intel Xeon).", "r²SCAN single point (11 atoms, 588 k-points): 25 s on 4 vCPUs (AMD EPYC).", "Together these used 19 vCPU-minutes."]}}